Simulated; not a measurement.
{"formula": "ErNi4P2", "space_group": "P4_2/mnm", "property": "electric field gradients and quadrupole couplings", "method": {"name": "r²SCAN", "program": "our DFT code", "known_error": "In our tests on 74 crystals, 83 quadrupole couplings of various elements lay typically 10% from the measured ones, and within 25% four times in five, though small ones can be far off."}, "notes": ["The gradients are for atoms at rest. Vzz is the tensor's principal value of largest size. A coupling is the size of eQVzz/h, for the isotope's tabulated quadrupole moment Q (Stone, IAEA, INDC(NDS)-0833, 2021).", "The gradient at Ni is less sure than the known error says. In our repeats of gradients over 0.3 × 10²¹ V/m² that passed our other checks, our DFT code's and VASP's sizes differed by over a quarter at 17 of 48 sites of Ni and 12 of 44 of Ir, against 4% of all others.", "In our tests on five metals of lanthanides with 4f in the core, each relaxed in both codes, our DFT code's and VASP's gradients at atoms other than the lanthanide and Pt differed by up to a quarter, and small ones and their asymmetries by more.", "Any hyperfine field from the 4f moments of Er is left out.", "The remaining notes are on the crystal's structure and ground state.", "Er is calculated as trivalent, with its 4f electrons held in the core, so their moment and levels are left out. Its PAW file is pslibrary's, regenerated with an added f projector that was set by agreement with VASP."], "caution": "Some of these results are doubtful; see the notes after them.", "structure": {"cell": {"a": 7.028, "c": 3.556}, "sites": [["Er", "2a", 0, 0, 0], ["Ni", "8i", 0.1646, 0.5835, 0], ["P", "4f", 0.2795, 0.2795, 0]], "relaxed_in": "r²SCAN", "starting_structure": "a calculated one from the Materials Project"}, "values": {"sites": {"Er": {"Vzz_1e21_V_per_m2": null}, "Ni": {"Vzz_1e21_V_per_m2": -1.54, "asymmetry": 0.26, "Vzz_axis": "at right angles to c", "isotope": "61Ni", "quadrupole_coupling_size_MHz": 6.05, "highest_NQR_line_MHz": 3.06}, "P": {"Vzz_1e21_V_per_m2": 2.21, "asymmetry": 0.66}}}, "ground_state": {"method": "r²SCAN", "program": "our DFT code", "energy_above_hull_meV_per_atom": 0, "magnetic_order_without_4f_moments": "none"}, "notes_on_the_results": {"notes": ["In 10²¹ V/m², Vzz comes out as −7.34 (asymmetry 0.29) at Er. That isn't given as a value, since the 4f electrons are frozen as a round shell, which leaves out their own gradient.", "By Löwdin's projections, Ni's d orbitals hold 8.88 electrons, and dxy + dx²−y² − (dxz + dyz)/2 − dz² is −0.09, with z along the axis of Vzz. These counts move charge from anions to cations, so they compare only between sites with like neighbours, and to about 0.03 electron. A positive imbalance makes Vzz more positive, but uneven p orbitals, which aren't counted, often outweigh it.", "At P, a coarser mesh of k-points may change the gradient by up to a quarter, or by 0.04 × 10²¹ V/m² where it is small."]}, "run_times": {"this_property": ["Our DFT code, r²SCAN single point with electric field gradients (14 atoms, 1,078 k-points): 15 s on 16 vCPUs (AMD EPYC).", "Our DFT code, r²SCAN single point with electric field gradients (14 atoms, 504 k-points): 30 s on 4 vCPUs (AMD EPYC).", "Our DFT code, r²SCAN single point (14 atoms, 504 k-points): 47 s on 4 vCPUs (AMD EPYC).", "Together these used 9.1 vCPU-minutes."]}}